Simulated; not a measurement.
{"formula": "NiHfF6", "space_group": "Fm-3m", "property": "altermagnetism and spin splitting", "method": {"name": "r²SCAN+U (U = 2.4 eV on Ni)", "program": "dft", "known_error": "Its classing of a given order agreed with a second analysis for all 137 antiferromagnets in our tests, so it is as sure as the calculated order and structure."}, "notes": ["In the calculated order, spins are opposed in half of the Ni–Ni pairs at 5.65 Å and in all at 7.99 Å. The real crystal's pattern can be another.", "The values leave out spin–orbit coupling.", "The remaining notes are on the crystal's structure and ground state.", "In our tests on five chlorides and bromides, the gap in r²SCAN with a U was up to 1.5 eV too narrow. We have tested no fluoride, whose gap may be several eV too narrow.", "r²SCAN+U can choose the wrong magnetic order, or give one to a crystal that really has none."], "values": {"is_altermagnet": false, "largest_spin_moment_within_a_sphere_μB": 1.77}, "structure": {"cell": {"a": 7.986}, "sites": [["Ni", "4a", 0, 0, 0], ["Hf", "4b", 0.5, 0.5, 0.5], ["F", "24e", 0.2498, 0, 0]], "relaxed_in": "r²SCAN+U (U = 2.4 eV on Ni)", "starting_structure": "a calculated one from the Open Quantum Materials Database"}, "ground_state": {"method": "r²SCAN+U", "program": "dft", "energy_above_hull_meV_per_atom": 19, "magnetic_order": "antiferromagnetic"}, "notes_on_the_results": {"notes": ["It isn't an altermagnet, since a translation takes one spin's atoms to the other's, which makes the two spins' bands the same at every k-point. None of the orders that were searched is one."]}}